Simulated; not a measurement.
{"formula": "Sr3TiIrO7", "space_group": "I4mm", "property": "relaxed structure and formation energy", "method": {"name": "r²SCAN", "program": "Our DFT code, and our DFT code for spin–orbit coupling, in r²SCAN's locally collinear form", "known_error": "On oxides and halides in our tests, it missed measured formation enthalpies by 0.07 eV per atom and volumes by 1% on average. Its competing phases and elements may have used any of our builds. Put on one zero, their energies agreed within 0.13 meV per atom in nine of ten, but about one magnetic run in fifty ended in another state."}, "notes": ["A learned potential took the relaxation's first steps, and DFT finished it. No distortion of lower symmetry was looked for, except any that an order of spins or orbitals brings, so the crystal may be unstable against one.", "The values with spin–orbit coupling rest on a further run, with no atom moved and the spins started along c. All the others leave it out. In our tests on six compounds, our DFT code and VASP differed by 0.01 eV per atom on average in the coupling's effect on the formation energy.", "The hull is built from a list of measured and predicted phases of these elements, in the same method. Most of those were relaxed by a learned potential and then loosely by DFT, which in a few left the potential's cell as it was.", "In our tests the cohesive energies of 22 transition metals missed by 0.4 eV per atom on average, and a compound carries its elements' errors in proportion.", "The states at the Fermi level are averaged over about 0.1 eV.", "A label such as Sr1 counts that element's sites, in the structure's order.", "Our list of phases has no other structure of this formula, so none was compared.", "Without a U, r²SCAN can turn an insulating oxide or halide with moments into a metal.", "The magnetic orders were compared without spin–orbit coupling, which is strong on Ir, and can change which is lowest.", "r²SCAN can give a metal moments that are too large, or that the real one lacks, and can choose the wrong order."], "caution": "Some of these results are doubtful; see the notes after them.", "values": {"formation_energy_eV_per_atom": -2.703, "energy_above_hull_meV_per_atom": 22, "cohesive_energy_eV_per_atom": 5.79, "band_gap_eV": 0.0, "states_at_fermi_level_per_eV_per_atom": 0.16, "unenhanced_sommerfeld_coefficient_mJ_per_K2_per_mol_of_atoms": 0.37, "density_g_per_cm3": 6.51, "volume_Å3_per_atom": 13.06, "magnetic_order": "ferromagnetic", "kind_of_order_is_decided_in_this_method": false, "net_moment_μB_per_formula_unit": 0.99, "formation_energy_with_spin_orbit_eV_per_atom": -2.717, "band_gap_with_spin_orbit_eV": 0.0, "states_at_fermi_level_with_spin_orbit_per_eV_per_atom": 0.18, "dimensions_of_bonding": 3, "is_polar": true, "nearest_neighbours_Å": {"Ti–O": 1.94, "Ir–O": 1.96, "Sr–O": 2.43}, "neighbours": {"Sr1": "9 O (1 at 2.43, 4 at 2.65 and 4 at 2.78 Å)", "Sr2": "12 O (4 at 2.76, 4 at 2.77 and 4 at 2.79 Å) [SrO₁₂ cuboctahedron]", "Sr3": "9 O (1 at 2.48, 4 at 2.69 and 4 at 2.78 Å)", "Ti": "6 O (1 at 1.94, 4 at 1.96 and 1 at 1.97 Å) [TiO₆ octahedron]", "Ir": "6 O (4 at 1.96 and 2 at 2.03 Å) [IrO₆ octahedron]", "O1": "1 Ti at 1.94 Å and 5 Sr (1 at 2.48 and 4 at 2.78 Å)", "O2": "1 Ti at 1.97 Å, 1 Ir at 2.03 Å (Ti–O–Ir 180°) and 4 Sr at 2.77 Å", "O3": "1 Ir at 2.03 Å and 5 Sr (1 at 2.43 and 4 at 2.78 Å)", "O4": "2 Ti at 1.96 Å (179° apart) and 4 Sr (2 at 2.65 and 2 at 2.76 Å)", "O5": "2 Ir at 1.96 Å (177° apart) and 4 Sr (2 at 2.69 and 2 at 2.79 Å)"}, "shortest_distances_of_other_pairs_Å": {"Sr–Ti": 3.28, "Sr–Ir": 3.3, "Sr–Sr": 3.72, "Ti–Ti": 3.92, "Ir–Ir": 3.92, "Ti–Ir": 4.0}, "lowest_mixture_of_other_formulas": [{"formula": "Sr6TiIr2O12", "space_group": "C2/m", "share_of_atoms": 0.5, "formation_energy_eV_per_atom": -2.582, "structure_is_by_analogy": true}, {"formula": "Sr2TiIrO6", "space_group": "C2/m", "share_of_atoms": 0.357, "formation_energy_eV_per_atom": -2.658, "structure_is_by_analogy": true}, {"formula": "Sr3Ti2O7", "space_group": "I4/mmm", "share_of_atoms": 0.143, "formation_energy_eV_per_atom": -3.395, "structure_is_from": "the Materials Project"}], "energy_above_that_mixture_meV_per_atom": 22}, "structure": {"cell": {"a": 3.918, "c": 20.424}, "sites": [["Sr", "2a", 0, 0, 0], ["Sr", "2a", 0, 0, 0.1823], ["Sr", "2a", 0, 0, 0.3693], ["Ti", "2a", 0, 0, 0.5859], ["Ir", "2a", 0, 0, 0.7816], ["O", "2a", 0, 0, 0.4907], ["O", "2a", 0, 0, 0.6822], ["O", "2a", 0, 0, 0.8812], ["O", "4b", 0, 0.5, 0.0871], ["O", "4b", 0, 0.5, 0.2792]], "relaxed_in": "r²SCAN", "before_relaxation": {"source": "a calculated one, made by putting other elements into a structure from the Materials Project or the Crystallography Open Database and relaxing it with the learned potential PET-OMat", "space_group": "I4mm", "cell": {"a": 3.954, "c": 20.614}, "sites": [["Sr", "2a", 0, 0, 0], ["Sr", "2a", 0, 0, 0.1823], ["Sr", "2a", 0, 0, 0.3694], ["Ti", "2a", 0, 0, 0.5854], ["Ir", "2a", 0, 0, 0.7818], ["O", "2a", 0, 0, 0.4905], ["O", "2a", 0, 0, 0.682], ["O", "2a", 0, 0, 0.8816], ["O", "4b", 0, 0.5, 0.0868], ["O", "4b", 0, 0.5, 0.2791]]}}, "notes_on_the_results": {"notes": ["Through its 9 O, Sr1 shares faces with 5 Sr and 4 Ti, edges with 4 Sr, and corners with 8 Sr and 1 Ir. Through its 12 O, Sr2 shares faces with 6 Sr, 4 Ti and 4 Ir, and corners with 12 Sr. Through its 9 O, Sr3 shares faces with 5 Sr and 4 Ir, edges with 4 Sr, and corners with 8 Sr and 1 Ti. Through its 6 O, Ti shares faces with 8 Sr, and corners with 1 Sr, 4 Ti (Ti–O–Ti 179°) and 1 Ir. Through its 6 O, Ir shares faces with 8 Sr, and corners with 1 Sr, 1 Ti and 4 Ir (Ir–O–Ir 177°).", "The formation energy is relative to fcc Sr (ferromagnetic in r²SCAN, unlike the real metal; the moments lower that metal by about 8 meV per Sr atom), ω-Ti (lower in r²SCAN than its usual form), fcc Ir and O₂ molecules.", "The magnetic order is undecided, since the lowest states are too close to rank with confidence.", "The Ir ions lie on a symmetry axis and, by a rough count from the net moment, may have their d level partly filled. Uniform strains that split it led to no clearly lower state, but no run started from a Jahn–Teller distortion that alternates from ion to ion. So r²SCAN could have missed a gap that needs such a distortion, or an order of the orbitals or charges.", "Spin–orbit coupling takes its largest spin moment from 0.46 to 0.27 μB.", "The run with the coupling was started afresh, and also from larger moments. The starts ended within 0.1 meV per atom of each other, and the first is given.", "With spin–orbit coupling, Ir's spin density can point many ways within each atom, and r²SCAN has no unique form for that. The run with it takes the locally collinear form, which follows the spin's direction at each point. The gap and Ir's spin can depend strongly on that choice, and on the code. The projected form, which is our DFT code's default and takes only the spin along one axis, tends to give narrower gaps, and the multicollinear form wider ones. None is known to be the most accurate. We haven't tested this form's energies or densities of states against another code."]}, "run_times": {"relaxation_and_ground_state": ["Our DFT code, r²SCAN single point, 8 runs (12 atoms): from 10 s (243 k-points, light settings) to 24 s (128 k-points, spin-polarised, light settings) on 4 vCPUs (AMD EPYC), summing to 2.4 min.", "Our DFT code, r²SCAN single point, 13 runs (spin-polarised): from 9 s (12 atoms, 576 k-points, light settings) to 3.9 min (48 atoms, 144 k-points, light settings) on 16 vCPUs, summing to 7.5 min.", "Our DFT code, r²SCAN relaxation (12 atoms, 256 k-points, spin-polarised, 5 steps): 13 s on 16 vCPUs (AMD EPYC).", "Our DFT code, r²SCAN single point with band energies (12 atoms, 784 k-points, bands at 157 k-points, spin-polarised): 31 s on 16 vCPUs (AMD EPYC).", "Our DFT code, r²SCAN single point (12 atoms, 144 k-points, with the density of states on a finer mesh, spin-polarised): 3.9 min on 4 vCPUs (Intel Xeon).", "Our DFT code, r²SCAN+SOC single point, 2 runs (12 atoms, 144 k-points, with the density of states on a finer mesh): 4.7 to 12 min each on 4 vCPUs (Intel Xeon).", "Together these used 3.7 vCPU-hours."]}}